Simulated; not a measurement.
{"material": "amorphous SiO₂/largely crystalline HfO₂ with an oxide layer of 75% La and 25% Li", "family": "dipole layers between amorphous silica and largely crystalline hafnia", "design": {"dopant": "La", "codopant": "Li", "share": 25}, "added_cations_1e14_per_cm2": {"La": 5.44, "Li": 1.81}, "method": "Learned potentials made this structure. NEP89 quenched the two films, and PET-MAD relaxed them, and then, with every mass set to 25 u, melted the middle of the stack at 5000 K, held it at 3200 K for 4.5 ps, cooled it to 1400 K in 9 ps and then to 100 K, and relaxed it. r²SCAN at 500 eV (PAW, Γ point, dipole correction) then relaxed it for up to 12 steps, towards 0.12 eV/Å. Atoms tagged 0 stayed where the potentials put them, and those tagged 2 moved as one body. The undoped stacks' and crystalline oxides' values were calculated beforehand in the DFT code, with the same PAW files. A threshold shift is the vacuum step of a blank, which is the same stack with a layer of HfO₂, less this stack's.", "check_against_measurements": "This method missed its check: for six elements, differences between mean shifts were 0.32 V off, where 0.25 was allowed and predicting no change gives 0.44. That supports a large change's direction, and not its size. The other quantities are unchecked. No measured shift was compared for Li.", "limits": "There is no silicon channel, gate metal or fixed charge, and the layer was put at the interface by hand. The potentials have no explicit long-range electrostatics. PET-MAD's energies favour large dipoles more than r²SCAN's do, so it probably exaggerates differences between layers. The slab's free faces can set its gap. The melt's height is fixed by an assumed volume for each oxide, which the added thickness mostly repeats.", "note": "This is one small glass. Its step scatters from glass to glass by 0.6 to 1.2 V, depending on the layer, so only the mean of many is a prediction. A state's shares are as the DFT code divides it among the atoms, and another division would give other shares.", "zero_of_the_shifts": "The blank only adds HfO₂ to HfO₂, which should shift nothing, yet its vacuum step lies 0.26 ± 0.05 V from that of the stack with no layer, for an unknown cause. So the zero of these shifts is unsure by about that much, and those from the blank were mostly more negative than the measured ones.", "threshold_shift_of_all_cells_V": {"mean": -0.738, "standard_error": 0.068, "cells": 127, "mean_from_the_stack_with_no_layer": -0.471}, "r2SCAN": {"vacuum_step_hafnia_less_silica_eV": -0.758, "slab_gap_eV": 4.034, "highest_filled_state_shares": {"O": 0.93, "Si": 0.0, "Hf": 0.04, "Li": 0.01, "La": 0.02}, "lowest_empty_state_shares": {"O": 0.42, "Si": 0.0, "Hf": 0.53, "Li": 0.0, "La": 0.04}, "threshold_shift_V": -0.269, "largest_force_left_eV_per_angstrom": 0.276, "dopants": {"La": {"effective_coordination_number": 5.4, "oxygen_bond_angstrom": 2.434, "share_of_its_oxygens_on_Si": 0.35, "share_of_its_oxygens_on_Hf": 0.65}, "Li": {"effective_coordination_number": 2.88, "oxygen_bond_angstrom": 2.008, "share_of_its_oxygens_on_Si": 0.71, "share_of_its_oxygens_on_Hf": 0.29}}, "Si_O_Si_bridges": 43, "oxygens_on_one_Si": 10, "O_O_bonds": 0}, "structure_from_the_learned_potentials": {"cell_angstrom": [10.5, 10.5, 29.0], "elements": "O Si O Si O O O O O O Si O Si O O O O Si O Si O O O Si O O Si O O O O Si Si Si O O Si O Si O O O O O O O Si Si Si O Si O Si Si O Si O O O O Si O Si Si O O O O O O Si O O Hf O O O O O O O Hf O O Hf O O Hf Hf Hf Hf O O O O O Hf O O O O O Hf O Hf Hf Hf O Hf O Hf Hf O O O Hf O Hf Hf O O O O Hf O O O O O O Hf O O Hf O O Hf O O Hf Hf O O O Li La O O O O Li La O O O La O O La La La O", "tags": "100011000101101101011011100110011111000111001110001001111000010000000100112112122211122211122211212112212121122112112112212212222112221121122211111111111111111111", "positions_angstrom": [[3.272, 3.414, 13.414], [8.499, 0.38, 6.545], [6.005, 5.307, 8.137], [9.253, 5.872, 7.08], [9.918, 6.544, 13.054], [7.073, 3.783, 9.912], [2.183, 1.842, 8.326], [8.112, 10.235, 7.988], [0.698, 2.908, 6.406], [5.987, 9.007, 9.414], [9.8, 2.844, 7.253], [10.427, 6.003, 10.455], [0.984, 1.764, 9.514], [5.594, 0.103, 7.519], [3.387, 5.527, 11.956], [8.614, 0.309, 11.101], [1.512, 9.627, 7.994], [4.976, 9.845, 13.039], [10.091, 1.973, 8.589], [9.289, 7.162, 9.995], [4.518, 4.335, 10.042], [7.318, 10.379, 5.533], [6.514, 0.946, 9.928], [4.836, 5.443, 11.247], [3.897, 0.437, 13.539], [7.854, 5.862, 6.248], [1.434, 7.113, 6.231], [10.267, 10.081, 12.877], [3.162, 8.309, 9.832], [1.994, 0.681, 5.965], [9.397, 4.352, 7.619], [9.675, 9.982, 14.51], [10.014, 10.031, 11.209], [2.537, 4.821, 13.191], [0.609, 9.85, 15.317], [4.451, 9.351, 11.578], [5.011, 2.874, 6.33], [5.503, 6.865, 6.03], [4.252, 7.87, 6.038], [8.026, 7.022, 10.953], [5.268, 8.556, 13.966], [0.698, 0.418, 10.491], [9.069, 6.907, 8.344], [4.816, 9.271, 5.322], [9.996, 8.625, 10.398], [5.187, 6.914, 10.735], [7.378, 3.892, 11.505], [2.5, 8.381, 8.386], [2.096, 2.129, 6.721], [8.59, 2.023, 6.523], [4.75, 8.43, 10.314], [5.71, 4.23, 5.749], [5.738, 3.947, 9.014], [10.158, 5.414, 11.946], [8.863, 4.38, 11.895], [7.156, 0.895, 11.444], [1.479, 2.768, 10.647], [1.685, 7.072, 7.85], [0.053, 6.23, 6.112], [9.991, 10.393, 6.239], [1.025, 9.971, 6.464], [6.146, 4.889, 12.096], [6.66, 10.376, 8.701], [6.28, 5.552, 6.536], [3.852, 8.416, 7.505], [5.303, 1.534, 5.448], [3.381, 3.003, 6.296], [5.571, 2.79, 7.875], [1.128, 8.597, 5.636], [6.458, 10.479, 12.576], [5.718, 0.02, 5.896], [2.946, 6.941, 5.545], [9.792, 1.699, 17.455], [9.84, 8.3, 19.846], [6.406, 9.187, 21.858], [6.441, 6.924, 15.826], [1.108, 10.346, 20.108], [6.404, 3.94, 21.86], [8.303, 2.184, 19.57], [8.156, 3.614, 23.67], [8.156, 8.865, 23.671], [4.654, 5.054, 22.153], [3.092, 8.508, 17.217], [7.032, 0.358, 17.691], [9.894, 0.814, 19.343], [9.905, 9.188, 21.855], [1.162, 1.172, 23.618], [8.155, 10.303, 22.145], [1.179, 2.342, 16.956], [2.771, 1.454, 19.491], [7.852, 1.906, 16.547], [9.908, 1.213, 21.664], [4.656, 1.172, 23.617], [2.902, 3.941, 21.86], [8.467, 7.306, 18.929], [8.442, 3.886, 17.182], [4.656, 10.302, 22.146], [4.47, 0.0, 19.853], [1.153, 3.612, 23.678], [3.289, 5.841, 18.004], [0.638, 7.072, 16.675], [6.405, 6.464, 21.668], [2.904, 7.718, 23.25], [8.198, 4.956, 20.048], [2.904, 2.465, 23.245], [6.879, 4.798, 16.083], [9.905, 2.467, 23.246], [9.945, 9.475, 18.133], [1.196, 9.102, 17.069], [1.151, 8.865, 23.672], [1.155, 5.052, 22.152], [9.522, 3.818, 19.021], [8.78, 0.71, 15.099], [2.908, 1.218, 21.658], [8.462, 9.981, 20.095], [1.367, 5.913, 18.243], [4.651, 3.612, 23.674], [6.666, 6.307, 19.566], [4.601, 4.116, 18.28], [9.908, 3.937, 21.859], [8.148, 1.175, 23.615], [0.595, 5.058, 19.847], [1.161, 6.424, 23.622], [1.154, 10.304, 22.145], [6.106, 2.674, 17.844], [2.91, 6.468, 21.666], [2.904, 9.192, 21.863], [9.905, 6.464, 21.668], [8.157, 6.424, 23.623], [0.477, 4.308, 17.322], [6.259, 1.414, 19.375], [6.403, 1.214, 21.659], [4.656, 8.862, 23.671], [6.406, 7.716, 23.25], [1.144, 2.515, 15.032], [4.541, 2.537, 19.759], [9.905, 7.72, 23.247], [4.858, 5.315, 20.022], [1.926, 0.523, 17.725], [6.403, 2.467, 23.243], [8.157, 5.054, 22.15], [4.655, 6.421, 23.627], [2.896, 2.921, 17.929], [0.733, 2.398, 19.436], [2.382, 4.3, 10.34], [1.963, 1.546, 13.074], [4.801, 4.591, 16.08], [7.178, 2.393, 12.062], [6.803, 2.929, 15.233], [6.329, 5.286, 17.977], [4.831, 3.128, 14.753], [10.436, 5.399, 15.113], [0.978, 4.591, 12.581], [1.184, 7.748, 19.196], [5.837, 7.95, 18.754], [7.557, 7.234, 13.338], [8.758, 8.66, 14.76], [8.221, 5.439, 14.719], [3.689, 8.132, 19.468], [4.132, 6.926, 15.737], [7.548, 8.64, 17.102], [2.383, 5.795, 14.447]]}, "structure_after_r2SCAN": {"cell_angstrom": [10.5, 10.5, 29.0], "elements": "O Si O Si O O O O O O Si O Si O O O O Si O Si O O O Si O O Si O O O O Si Si Si O O Si O Si O O O O O O O Si Si Si O Si O Si Si O Si O O O O Si O Si Si O O O O O O Si O O Hf O O O O O O O Hf O O Hf O O Hf Hf Hf Hf O O O O O Hf O O O O O Hf O Hf Hf Hf O Hf O Hf Hf O O O Hf O Hf Hf O O O O Hf O O O O O O Hf O O Hf O O Hf O O Hf Hf O O O Li La O O O O Li La O O O La O O La La La O", "tags": "100011000101101101011011100110011111000111001110001001111000010000000100112112122211122211122211212112212121122112112112212212222112221121122211111111111111111111", "positions_angstrom": [[3.413, 3.2, 12.982], [8.499, 0.38, 6.545], [6.005, 5.307, 8.137], [9.253, 5.872, 7.08], [10.134, 6.407, 12.898], [7.138, 3.751, 9.802], [2.183, 1.842, 8.326], [8.112, 10.235, 7.988], [0.698, 2.908, 6.406], [5.99, 9.036, 9.429], [9.8, 2.844, 7.253], [10.614, 6.063, 10.254], [0.986, 1.713, 9.474], [5.594, 0.103, 7.519], [3.884, 5.647, 12.373], [8.744, 0.329, 10.921], [1.512, 9.627, 7.994], [5.202, 9.857, 13.026], [10.091, 1.973, 8.589], [9.393, 7.14, 9.917], [4.585, 4.37, 10.122], [7.318, 10.379, 5.533], [6.556, 0.979, 9.892], [5.066, 5.478, 11.289], [4.245, 0.529, 13.597], [7.854, 5.862, 6.248], [1.434, 7.113, 6.231], [10.385, 9.886, 12.634], [3.182, 8.338, 9.833], [1.994, 0.681, 5.965], [9.397, 4.352, 7.619], [9.858, 9.797, 14.24], [10.09, 9.975, 11.023], [2.758, 4.647, 13.09], [0.831, 9.699, 14.959], [4.474, 9.377, 11.621], [5.011, 2.874, 6.33], [5.503, 6.865, 6.03], [4.252, 7.87, 6.038], [8.153, 6.939, 10.87], [5.518, 8.55, 13.904], [0.811, 0.309, 10.341], [9.069, 6.907, 8.344], [4.816, 9.271, 5.322], [10.048, 8.612, 10.191], [5.271, 6.947, 10.694], [7.631, 3.884, 11.349], [2.5, 8.381, 8.386], [2.096, 2.129, 6.721], [8.59, 2.023, 6.523], [4.764, 8.458, 10.339], [5.71, 4.23, 5.749], [5.738, 3.947, 9.014], [10.426, 5.392, 11.711], [9.185, 4.285, 11.56], [7.31, 0.916, 11.351], [1.484, 2.636, 10.657], [1.685, 7.072, 7.85], [0.053, 6.23, 6.112], [9.991, 10.393, 6.239], [1.025, 9.971, 6.464], [6.453, 4.917, 11.974], [6.66, 10.376, 8.701], [6.28, 5.552, 6.536], [3.852, 8.416, 7.505], [5.303, 1.534, 5.448], [3.381, 3.003, 6.296], [5.571, 2.79, 7.875], [1.128, 8.597, 5.636], [6.646, 10.454, 12.451], [5.718, 0.02, 5.896], [2.946, 6.941, 5.545], [9.983, 1.454, 17.051], [10.022, 8.0, 19.404], [6.59, 8.903, 21.382], [6.626, 6.601, 15.387], [1.294, 10.038, 19.641], [6.588, 3.656, 21.384], [8.49, 1.901, 19.106], [8.34, 3.33, 23.194], [8.34, 8.582, 23.195], [4.838, 4.771, 21.677], [3.24, 8.21, 16.783], [7.17, 0.095, 17.281], [10.076, 0.519, 18.898], [10.089, 8.904, 21.379], [1.346, 0.888, 23.142], [8.338, 10.019, 21.669], [1.364, 2.04, 16.529], [2.948, 1.165, 19.028], [8.009, 1.663, 16.175], [10.092, 0.93, 21.188], [4.84, 0.888, 23.141], [3.086, 3.657, 21.384], [8.622, 7.033, 18.511], [8.652, 3.655, 16.686], [4.84, 10.018, 21.67], [4.668, -0.296, 19.408], [1.337, 3.328, 23.202], [3.475, 5.568, 17.574], [0.713, 6.783, 16.304], [6.589, 6.18, 21.192], [3.088, 7.434, 22.774], [8.389, 4.667, 19.57], [3.088, 2.181, 22.769], [6.999, 4.475, 15.617], [10.089, 2.184, 22.77], [10.107, 9.196, 17.694], [1.35, 8.792, 16.657], [1.334, 8.581, 23.196], [1.339, 4.769, 21.676], [9.734, 3.531, 18.585], [8.973, 0.548, 14.725], [3.091, 0.934, 21.182], [8.634, 9.685, 19.632], [1.556, 5.639, 17.79], [4.835, 3.328, 23.198], [6.844, 5.993, 19.093], [4.766, 3.823, 17.826], [10.092, 3.653, 21.383], [8.332, 0.891, 23.139], [0.8, 4.779, 19.409], [1.345, 6.141, 23.146], [1.338, 10.02, 21.669], [6.31, 2.43, 17.439], [3.094, 6.184, 21.19], [3.087, 8.909, 21.387], [10.088, 6.18, 21.192], [8.341, 6.14, 23.147], [0.677, 3.986, 16.955], [6.417, 1.14, 18.947], [6.587, 0.931, 21.183], [4.84, 8.578, 23.195], [6.59, 7.432, 22.774], [1.219, 2.354, 14.608], [4.7, 2.253, 19.311], [10.089, 7.436, 22.771], [5.044, 5.015, 19.567], [2.1, 0.227, 17.281], [6.587, 2.183, 22.767], [8.341, 4.77, 21.674], [4.839, 6.138, 23.151], [3.085, 2.618, 17.457], [0.95, 2.095, 18.997], [2.455, 4.105, 10.427], [2.172, 1.294, 12.797], [4.948, 4.261, 15.63], [7.411, 2.408, 11.958], [6.942, 2.581, 14.833], [6.488, 4.995, 17.508], [5.008, 2.557, 14.334], [10.48, 4.946, 14.828], [1.374, 4.688, 12.141], [1.368, 7.463, 18.761], [5.98, 7.628, 18.279], [7.727, 7.076, 13.177], [8.964, 8.487, 14.579], [8.311, 5.06, 14.213], [3.855, 7.847, 19.042], [4.313, 6.638, 15.372], [7.67, 8.412, 16.75], [2.411, 5.337, 14.474]]}, "run_times": ["melt and quench of 2 cells with the learned potential PET-MAD, 64 runs (162 atoms): 2,010 to 5,324 s each on 4 vCPUs (AMD EPYC, Intel Xeon).", "r²SCAN relaxation, 127 runs (162 atoms): 122 to 1,111 s each on 16 vCPUs (AMD EPYC, Intel Xeon).", "HSE06 single point, 4 runs (162 atoms): 418 to 564 s each on 16 vCPUs (AMD EPYC)."]}